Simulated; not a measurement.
{"formula": "Cs2LiVS4", "space_group": "Fddd", "property": "phonon spectrum", "method": {"name": "harmonic phonons by finite displacements in r²SCAN+rVV10", "program": "The DFT code for the forces and phonopy 4.13 for the interpolation, with our own scripts for the force constants and sums", "known_error": "In our tests of r²SCAN on insulators without moments, the highest optical frequency at Γ, without any longitudinal shift, was typically 1.3% from the measured one (91 crystals) and the entropy at 298 K 1.2% (62), with nine in ten within about 6 and 4%, but one soft polar mode was 30% too low."}, "notes": ["The force constants are from frozen waves at 5 distinct wavevectors, on a superlattice that is at least 11 Å across.", "The LO–TO splitting is from Born charges and ε∞ found by perturbation theory with r²SCAN.", "The sums over the modes are given whether or not the crystal survives to each temperature, and leave out anharmonicity and thermal expansion.", "An instability between the calculated wavevectors could be missed, as could a weak one to a uniform strain.", "The Debye temperature is that of a Debye spectrum with the same mean frequency, and can lie far from the usual one, which rests on the sound waves.", "The dispersion's lines are in the reciprocal axes of the conventional cell, and run from Γ up to the wave that doubles the primitive cell. A point with * is interpolated, which is least sure for the lowest branches, and can make a real mode imaginary. At ζ = 0 the longitudinal modes have their shift for that direction.", "Wavevectors q are in the reciprocal axes of the conventional cell. After ≡ comes the shortest equivalent one.", "The remaining notes are on the crystal's structure and ground state.", "The gap in r²SCAN+rVV10 is typically 20 to 30% too narrow, by our tests."], "structure": {"origin_choice": 2, "cell": {"a": 5.831, "b": 13.601, "c": 24.207}, "sites": [["Cs", "16g", 0.125, 0.125, 0.4475], ["Li", "8a", 0.125, 0.125, 0.125], ["V", "8b", 0.125, 0.125, 0.625], ["S", "32h", 0.0921, 0.2847, 0.9257]], "relaxed_in": "r²SCAN+rVV10", "starting_structure": "a measured one from the Crystallography Open Database"}, "values": {"has_imaginary_modes": false, "highest_frequency_cm-1": 526, "optical_frequencies_at_gamma_cm-1": [14, 32, 36, 40, 43, 45, 61, 64, 73, 81, 83, 84, 86, 86, 87, 90, 91, 107, 108, 128, 129, 174, 177, 191, 193, 193, 195, 230, 231, 239, 241, 320, 320, 336, 336, 417, 417, 434, 436, 497, 501, 501, 517, 518, 521], "frequencies_at_zone_boundary_cm-1": {"q = (0, 0, 1)": [12, 12, 22, 22, 34, 34, 41, 41, 47, 47, 63, 63, 82, 82, 87, 87, 89, 89, 102, 102, 108, 108, 129, 129, 175, 175, 192, 192, 194, 194, 231, 231, 240, 240, 320, 320, 336, 336, 417, 417, 435, 435, 499, 499, 517, 517, 520, 520], "q = (1, 0, 0) ≡ (0, 1, 1)": [25, 25, 36, 36, 39, 39, 52, 52, 56, 56, 64, 64, 72, 72, 81, 81, 91, 91, 92, 92, 111, 111, 128, 128, 174, 174, 190, 190, 195, 195, 230, 230, 243, 243, 320, 320, 336, 336, 417, 417, 438, 438, 496, 496, 514, 514, 526, 526], "q = (0, 1, 0)": [30, 30, 35, 35, 42, 42, 49, 49, 56, 56, 63, 63, 67, 67, 88, 88, 88, 88, 92, 92, 111, 111, 128, 128, 174, 174, 190, 190, 195, 195, 230, 230, 243, 243, 320, 320, 336, 336, 417, 417, 438, 438, 499, 499, 513, 513, 526, 526], "q = (1/2, 1/2, 1/2)": [31, 31, 35, 38, 42, 48, 49, 56, 57, 59, 63, 65, 82, 83, 86, 90, 99, 100, 103, 103, 106, 108, 126, 127, 169, 170, 201, 201, 201, 202, 203, 204, 246, 247, 327, 327, 342, 342, 416, 416, 485, 487, 495, 497, 498, 502, 503, 511]}, "dispersion_cm-1": {"(ζ, 0, 0)": {"ζ = 0": [0, 0, 0, 14, 32, 36, 40, 43, 47, 61, 64, 73, 83, 84, 85, 86, 87, 90, 91, 92, 107, 108, 128, 129, 174, 177, 191, 193, 193, 195, 230, 231, 239, 241, 320, 320, 336, 336, 417, 417, 436, 488, 497, 501, 501, 517, 519, 521], "ζ = 1/2*": [29, 29, 31, 37, 43, 44, 54, 57, 59, 60, 63, 71, 79, 79, 84, 92, 99, 101, 102, 103, 106, 110, 125, 128, 169, 171, 200, 201, 202, 203, 203, 203, 246, 247, 327, 327, 342, 342, 415, 416, 485, 487, 495, 496, 500, 501, 504, 510], "ζ = 1": [25, 25, 36, 36, 39, 39, 52, 52, 56, 56, 64, 64, 72, 72, 81, 81, 91, 91, 92, 92, 111, 111, 128, 128, 174, 174, 190, 190, 195, 195, 230, 230, 243, 243, 320, 320, 336, 336, 417, 417, 438, 438, 496, 496, 514, 514, 526, 526]}, "(0, ζ, 0)": {"ζ = 0": [0, 0, 0, 14, 32, 36, 40, 45, 45, 61, 64, 73, 81, 83, 84, 86, 87, 90, 91, 107, 108, 108, 128, 129, 174, 177, 191, 193, 193, 195, 230, 231, 239, 241, 320, 320, 336, 336, 417, 417, 434, 436, 501, 501, 517, 517, 518, 521], "ζ = 1/2*": [16, 23, 24, 32, 41, 41, 42, 44, 48, 55, 62, 73, 74, 75, 85, 85, 88, 90, 92, 102, 109, 110, 128, 129, 174, 176, 190, 191, 193, 195, 230, 231, 242, 242, 320, 320, 336, 336, 417, 417, 436, 437, 499, 506, 506, 516, 523, 524], "ζ = 1": [30, 30, 35, 35, 42, 42, 49, 49, 56, 56, 63, 63, 67, 67, 88, 88, 88, 88, 92, 92, 111, 111, 128, 128, 174, 174, 190, 190, 195, 195, 230, 230, 243, 243, 320, 320, 336, 336, 417, 417, 438, 438, 499, 499, 513, 513, 526, 526]}, "(0, 0, ζ)": {"ζ = 0": [0, 0, 0, 14, 32, 36, 40, 43, 45, 61, 64, 73, 81, 83, 84, 86, 86, 87, 91, 107, 108, 112, 128, 129, 174, 177, 191, 193, 193, 195, 230, 231, 239, 241, 320, 320, 336, 336, 417, 417, 434, 436, 497, 501, 517, 517, 518, 521], "ζ = 1/2*": [8, 8, 17, 21, 29, 34, 38, 45, 46, 58, 63, 64, 82, 84, 86, 87, 87, 91, 93, 107, 107, 110, 128, 129, 174, 177, 191, 192, 193, 195, 230, 231, 240, 241, 320, 320, 336, 336, 417, 417, 435, 436, 498, 501, 517, 517, 519, 520], "ζ = 1": [12, 12, 22, 22, 34, 34, 41, 41, 47, 47, 63, 63, 82, 82, 87, 87, 89, 89, 102, 102, 108, 108, 129, 129, 175, 175, 192, 192, 194, 194, 231, 231, 240, 240, 320, 320, 336, 336, 417, 417, 435, 435, 499, 499, 517, 517, 520, 520]}}, "density_of_states": {"bin_width_cm-1": 40, "percent_of_modes": [10, 16, 21, 3, 10, 7, 4, 0, 8, 0, 5, 3, 12, 1]}, "mean_frequency_cm-1": 206, "mean_frequency_by_element_cm-1": {"Cs": 55, "Li": 360, "V": 319, "S": 216}, "debye_temperature_of_the_mean_frequency_K": 396, "widest_gap_cm-1": 73, "branch_groups": [{"branches": 24, "range_cm-1": [0, 129], "kinetic_energy_percent": {"Cs": 50, "S": 40}}, {"branches": 2, "range_cm-1": [169, 177], "kinetic_energy_percent": {"S": 99}}, {"branches": 6, "range_cm-1": [190, 231], "kinetic_energy_percent": {"S": 86, "V": 12}}, {"branches": 2, "range_cm-1": [239, 247], "kinetic_energy_percent": {"S": 88, "V": 12}}, {"branches": 2, "range_cm-1": [320, 327], "kinetic_energy_percent": {"Li": 78, "S": 18}}, {"branches": 2, "range_cm-1": [336, 342], "kinetic_energy_percent": {"Li": 81, "S": 14}}, {"branches": 2, "range_cm-1": [415, 417], "kinetic_energy_percent": {"S": 99}}, {"branches": 8, "range_cm-1": [434, 526], "kinetic_energy_percent": {"V": 38, "S": 36, "Li": 26}}], "zero_point_energy_meV_per_atom": 38.4, "vibrational_free_energy_meV_per_atom": {"50 K": 37, "100 K": 31, "200 K": 9, "298 K": -24, "600 K": -163, "1000 K": -407}, "vibrational_entropy_J_per_K_mol_atoms": {"50 K": 7.0, "100 K": 15.3, "200 K": 27.3, "298 K": 35.7, "600 K": 52.0, "1000 K": 64.5}, "isochoric_heat_capacity_J_per_K_mol_atoms": {"50 K": 9.3, "100 K": 14.6, "200 K": 19.9, "298 K": 22.2, "600 K": 24.2, "1000 K": 24.7}, "isochoric_specific_heat_at_298_K_J_per_g_K": 0.393, "mean_on_site_force_constant_N_per_m": {"Cs": 28, "Li": 59, "V": 416, "S": 126}, "rms_displacement_along_one_axis_at_298_K_Å": {"Cs": 0.179, "Li": 0.172, "V": 0.129, "S": 0.157}, "rms_displacement_along_one_axis_at_0_K_Å": {"Cs": 0.053, "Li": 0.093, "V": 0.047, "S": 0.063}, "rms_displacement_by_axis_at_298_K_Å": {"Cs": {"a": 0.197, "b": 0.18, "c": 0.158}, "Li": {"a": 0.123, "b": 0.175, "c": 0.208}, "V": {"a": 0.108, "b": 0.136, "c": 0.14}, "S": {"a": 0.135, "b": 0.168, "c": 0.167}}}, "ground_state": {"method": "r²SCAN+rVV10", "program": "dft", "energy_above_hull_meV_per_atom": 0, "magnetic_order": "none"}, "notes_on_the_results": {"notes": ["The optical frequencies at Γ are without the shift of the longitudinal modes, which takes none above the highest.", "The zone's boundary is listed only where a wave doubles the cell. The softest mode there has 61% of its kinetic energy on Cs, 27% on S and 11% on V."]}, "run_times": {"this_property": ["r²SCAN+rVV10 single point, 60 runs: from 11 s (16 atoms, 96 k-points) to 47 s (32 atoms, 48 k-points) on 16 vCPUs (AMD EPYC), summing to 32 min.", "r²SCAN DFPT permittivity and Born charges with their ground state (16 atoms, 40 k-points, further k-points of its own for the field's response): 20 s on 16 vCPUs (AMD EPYC).", "phonopy, phonon spectrum and thermal properties from given force constants (16 atoms): 8 s on 4 vCPUs (Intel Xeon).", "phonopy, phonon density of states from given force constants (16 atoms): 4 s on 4 vCPUs (Intel Xeon).", "phonopy, phonon dispersion from given force constants (16 atoms): 2 s on 4 vCPUs (Intel Xeon).", "Together these used 8.7 vCPU-hours."]}}